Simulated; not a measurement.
{"title": "Diffusion of Ru through NbC, by Nb vacancies", "series": ["Guests in NbC, on the Nb site", "Ru in conducting carbides, on a metal's site"], "method": "Plane-wave PAW DFT in our DFT code, in a neutral periodic cell of the ideal crystal, of fixed size, at 0 K, with no zero-point energy or spin–orbit coupling. The learned potential PET-OMat-S 1.0 proposed starting structures, and gives none of the values. r²SCAN relaxed them with quicker settings: a 2×2×2 k-mesh, a smearing of 0.2 eV, coarser grids, larger cores for a host's late metals, and plane waves that fade out around 390 eV. r²SCAN's energies are single points at those structures, on a 5×5×5 mesh (interpolated from a coarser one) with that cutoff at 450 eV and a search for lower electronic and magnetic states, and are extrapolated from a smearing of 0.1 eV to none. PBEsol, RPBE and optB86b-vdW gave single points on the coarse mesh, with spin only where r²SCAN has moments and with those structures stretched to each one's own lattice, and take r²SCAN's correction for the mesh. HSE06 did likewise at r²SCAN's lattice, for r²SCAN's lowest form and highest saddle alone, though a hybrid on so coarse a mesh is unreliable in a conductor.", "search": "The potential found 25 forms and tried 186 paths between them. r²SCAN then made 15 relaxations, screened the saddles that could matter by single points, and made 3 climbing-image elastic bands, from bent starts. No saddle's vibrations were calculated. The search allows one vacancy, within 5.8 Å of the guest, and at most one host atom on a wrong site, so it leaves out clusters of vacancies. This is diffusion through the perfect lattice, while in a real film grain boundaries are often much faster.", "definitions": "The migration barrier is the highest saddle of the lowest path found on which the guest can travel without end, over the defect's lowest form. The pair has to travel as a whole, so the vacancy must also get round the guest, or leave it and come back. A binding energy is positive where the two attract. The activation energies are the highest saddle over the lone guest on its site, with and without the cost of making the vacancy, and hold at low temperature while few guests are paired. But where a vacancy costs less than the binding energy, most guests on these sites are paired in equilibrium, so the one with equilibrium vacancies counts from the pair, and equals the migration barrier. Clusters aren't allowed for. A guest that prefers another sort of site has to pay that difference too. A removed host atom goes to a reservoir at either of two limits. Each is where the host meets that pure element (body-centred cubic Nb; diamond) or, if that comes first, where the other element's vacancies cost nothing. Each method has its own limits, which are named as in r²SCAN. These are outer bounds, which ignore antisites, the host's other compounds and any that the guest would form. A relaxation volume is by how much the defect would swell a free crystal, and directions are on the conventional cell's three axes.", "known_errors": "Against measurements, the main method's activation energies with equilibrium vacancies, taken at a pure element's chemical potential or midway between the two and not at these records' narrower limits, were 51% off on average (2.25 eV, and at worst 101% too high, for Mo in MoSi₂) for 10 cases in TiC, ZrC, NbC, NiAl, MoSi₂, TiSi₂, CoSi₂ and TiN, and 9 were too high. That misses our mark for the values. The other functionals erred alike. The cell's size and the search's limits explain a part. The rest, which wasn't tested, is probably that real samples are off stoichiometry, and diffuse by clusters of defects or along boundaries. So diffusion in a real film may be many decades faster. The barrier wasn't checked apart from the other terms. In tests, a final mesh 1.6 times as dense moved 9 barriers by 0.01 eV on average (0.4% of their size, and 0.03 eV at most), and 21 vacancies' formation energies by 0.03 eV on average (1.4% of their size, and 0.13 eV at most). Cells of twice the size moved 14 barriers by 0.09 eV on average (3.0% of their size, and 0.39 eV at most), and 12 vacancies' formation energies by 0.07 eV on average (2.3% of their size, and 0.29 eV at most). VASP in our DFT code's place moved 7 barriers by 0.01 eV on average (0.3% of their size, and 0.02 eV at most), and 4 vacancies' formation energies by 0.01 eV on average (0.3% of their size, and 0.02 eV at most). The search can miss a lower path or form. Of 53 routes that a test searched again, twice as hard and with other potentials, 4 ended with a saddle or a resting form over 0.1 eV lower, and 2 with one that much higher, by up to 23% of the barrier. Binding energies are less sure in proportion. The denser mesh moved 7 of them by 0.03 eV on average (9% of their size, and 0.06 eV at most), and the larger cells moved 10 by 0.04 eV (10%, and 0.14 eV at most).", "host": {"name": "NbC", "structure": "rock salt", "space_group": "Fm-3m (225)", "r²SCAN lattice constants, Å": [4.482, 4.482, 4.482], "r²SCAN bulk modulus, GPa": 311, "supercell": "128 sites, at least 12.68 Å from their images", "formation energy, eV per atom": {"r²SCAN": -0.69, "PBEsol": -0.63, "RPBE": -0.61, "optB86b-vdW": -0.65}, "r²SCAN mean Bader charges, e": {"Nb": 1.85, "C": -1.85}, "r²SCAN chemical potentials, in eV from the pure elements'": {"Nb-rich (where C vacancies cost nothing)": {"Nb": -1.32, "C": -0.06}, "C-rich": {"Nb": -1.38, "C": 0.0}}}, "values": {"migration barrier, eV": {"r²SCAN": 4.26, "PBEsol": 4.55, "RPBE": 4.12, "optB86b-vdW": 4.42, "HSE06": 4.39}, "vacancy's formation energy, eV": {"against pure Nb": {"r²SCAN": 4.43, "PBEsol": 4.94, "RPBE": 4.22, "optB86b-vdW": 4.68}, "Nb-rich (where C vacancies cost nothing)": {"r²SCAN": 3.11, "optB86b-vdW": 3.5}, "C-rich": {"r²SCAN": 3.04, "optB86b-vdW": 3.38}}, "activation energy with equilibrium vacancies, eV": {"Nb-rich (where C vacancies cost nothing)": {"r²SCAN": 7.14, "optB86b-vdW": 7.73}, "C-rich": {"r²SCAN": 7.08, "optB86b-vdW": 7.61}}, "binding energy of the lowest pair, eV": {"r²SCAN": 0.23, "PBEsol": 0.19, "RPBE": 0.2, "optB86b-vdW": 0.19}, "activation energy at a fixed concentration of vacancies, eV": {"r²SCAN": 4.03, "PBEsol": 4.36, "RPBE": 3.92, "optB86b-vdW": 4.23}, "r²SCAN binding energy of a pair 5.49 Å apart, partly with the quicker settings, eV": -0.05, "the path's highest hop that moves the guest": {"in which": "the guest moves 2.59 Å", "its top over the lowest pair, eV": {"r²SCAN": 2.93, "PBEsol": 3.03, "RPBE": 2.72, "optB86b-vdW": 2.96}}, "directions": "That barrier is for travel in all three dimensions.", "agreement": "r²SCAN, PBEsol, RPBE and optB86b-vdW put the migration barrier from 4.12 to 4.55 eV, a spread of 10% of r²SCAN's value."}, "rates": {"about": "Each is log₁₀ of a rate in s⁻¹, as ν exp(−E/kT) with that functional's energy. ν is 4.7 THz, the frequency in a sine-shaped well of the limiting hop's r²SCAN height, length and mass. That leaves out the entropy and the number of equivalent hops, which can add two or more decades, and an error of 0.1 eV is 0.75 decades at 400 °C.", "one pair's passages over the highest saddle": {"100 °C": {"r²SCAN": -44.9, "PBEsol": -48.7, "RPBE": -43.0, "optB86b-vdW": -47.1}, "400 °C": {"r²SCAN": -19.3, "PBEsol": -21.4, "RPBE": -18.2, "optB86b-vdW": -20.4}, "800 °C": {"r²SCAN": -7.4, "PBEsol": -8.7, "RPBE": -6.7, "optB86b-vdW": -8.1}}}, "the lowest form, in r²SCAN": {"form": "The guest is on a site of Nb, 0.14 Å from its centre. Empty site: Nb (4.6 Å from the guest).", "guest's nearest atoms' distances, Å": {"C": [2.18, 2.18, 2.21, 2.23, 2.31, 2.31]}, "guest's Bader charge, e": 0.7, "guest's Bader volume, Å³": 12.7, "guest's moment, μB": 0.0, "relaxation volume, Å³": -5.1, "atoms around the guest (x y z from it, Å)": "C 0.07 -0.08 2.18; C 0.07 2.18 -0.09; C -2.21 -0.09 -0.09; C 2.22 -0.08 -0.08; C 0.07 -2.30 -0.08; C 0.07 -0.08 -2.31; Nb -2.15 -0.07 2.11; Nb -2.15 2.11 -0.07; Nb 0.07 2.14 2.14; Nb 2.35 -0.09 2.09; Nb 2.35 2.09 -0.09; Nb -2.16 -2.29 -0.09; Nb -2.16 -0.09 -2.30; Nb 0.07 -2.33 2.14; Nb 0.07 2.14 -2.33; Nb 0.08 -2.31 -2.31; Nb 2.36 -2.28 -0.09; Nb 2.36 -0.08 -2.28"}, "the highest saddle, in r²SCAN": {"on a hop in which": "an atom of Nb moves 3.03 Å", "that atom's nearest atoms' distances, Å": {"C": [1.94, 2.03, 2.16, 2.18]}, "guest's nearest atoms' distances, Å": {"C": [1.99, 2.1, 2.11, 2.35, 2.37]}, "guest's Bader charge, e": 0.54, "guest's Bader volume, Å³": 12.8, "guest's moment, μB": 0.0, "relaxation volume, Å³": 3.2, "atoms around the guest (x y z from it, Å)": "C -0.20 0.22 -1.96; C -0.20 -2.06 0.37; C 2.07 0.21 0.36; C -2.29 0.31 0.41; C -0.29 2.32 0.39; Nb -1.19 1.25 2.05; Nb 2.08 0.22 -1.91; Nb -0.21 -2.07 -1.93; C 0.04 -0.03 2.83; Nb 2.00 -1.99 0.34; Nb -2.46 0.22 -1.87; Nb -0.20 2.48 -1.86; Nb -2.41 -1.98 0.45; Nb 2.00 2.43 0.44; Nb 2.08 0.24 2.62; Nb -0.23 -2.07 2.64; C 2.04 -2.02 -1.89"}, "path": {"about": "Energies here are r²SCAN's with the quicker settings, over form A, which is the lowest with the final ones. These hops can be repeated without end, and each round advances the guest by 1.58 Å along [1 -1 0] on average.", "forms": {"A": {"energy, eV": 0.0, "form": "The guest is on a site of Nb, 0.14 Å from its centre. Empty site: Nb (4.6 Å from the guest)."}, "B": {"energy, eV": 0.3, "form": "The guest is on a site of Nb, 0.29 Å from its centre. Empty site: Nb (2.9 Å from the guest)."}}, "hops": [{"from": "B", "to": "B", "in which": "an atom of Nb moves 3.03 Å", "top, eV": 4.19}, {"from": "B", "to": "B", "in which": "the guest moves 2.59 Å", "top, eV": 2.92}]}, "notes_on_the_results": {"doubts": ["In PBEsol and RPBE, unlike r²SCAN, this ideal crystal would gain by forming vacancies or its elements at any chemical potentials, so they have no values at the limits. In PBEsol that may come only from a slight distortion of the perfect supercell."]}, "run_times": ["r²SCAN relaxation of the perfect supercell, in our DFT code (128 atoms): 99 s on 16 vCPUs (AMD EPYC).", "r²SCAN single points at the full cutoff, on the fine mesh with a search for lower electronic states, and on the coarse mesh, in our DFT code, 6 runs (127 to 128 atoms): 516 to 1,135 s each on 16 vCPUs (AMD EPYC).", "single points in PBEsol, RPBE, optB86b-vdW, in our DFT code, 4 runs (127 to 128 atoms): 107 to 578 s each on 8 vCPUs (AMD EPYC).", "relaxations of a reference crystal or molecule in each functional, in our DFT code, 8 runs (1 to 8 atoms): 4 to 13 s each on 8 vCPUs (AMD EPYC).", "a search for forms and paths with the learned potential PET-OMat-S 1.0, which only proposes structures (127 atoms): 3,457 s on 8 vCPUs (AMD EPYC).", "a stretch of the search for the lowest path, which is many r²SCAN relaxations and elastic bands, in our DFT code (127 atoms): 2,766 s on 16 vCPUs (AMD EPYC).", "single points in HSE06, in our DFT code (127 atoms): 53 s on one H200.", "a search for single sites' forms with the learned potential PET-OMat-S 1.0, which only proposes structures, 2 runs (127 to 128 atoms): 72 to 439 s each on 4 vCPUs (AMD EPYC).", "r²SCAN relaxations of one site, in our DFT code, 2 runs (127 to 128 atoms): 391 to 807 s each on 8 vCPUs (AMD EPYC, Intel Xeon)."]}